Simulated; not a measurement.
{"film": "W", "face": "W(110)", "precursor": "W((CH3)3CN)2(N(CH3)2)2", "co_reactants": ["(CH3)3CNH2"], "about": "A calculated cycle of thermal atomic layer deposition (ALD), in growth on one face of the film itself, so it says nothing of nucleation on another material. Its values are calculated, and use a measurement only where they say so. The precursor and the process may never have been tried, and volatility wasn't calculated. * marks an adsorbed species, (g) a gas and (s) a solid. Formulas show which atoms are joined, and no multiple bonds.", "caveat": "In rev-vdW-DF2's tests of this slab with Cl, CO and an adatom, a finer k-mesh than the energies' moved an energy of adsorption by up to 0.04 eV (2.1%), a wider cell (where the site was the same) by 0.010 eV (0.5%), and more held layers by 0.02 eV (0.8%), where the percentages are of those energies' mean size.", "series": ["Thermal ALD on W(110) with (CH3)3CNH2, in which the metal's precursor changes", "Thermal ALD on W(110) from W((CH3)3CN)2(N(CH3)2)2, in which the co-reactant changes", "Thermal ALD from W((CH3)3CN)2(N(CH3)2)2 and (CH3)3CNH2, in which the film or its face changes"], "conditions": "W((CH3)3CN)2(N(CH3)2)2 at 10 Pa for 2 s, then (CH3)3CNH2 at 100 Pa for 10 s, each followed by 5 s in vacuum.", "method": {"slab": "The slab was cut from the crystal at rev-vdW-DF2's lattice (a = 3.172 Å), and is 6.7 Å thick, with its lowest 50% of atoms held.", "dft": "Plane-wave PAW DFT in our DFT code. Each adsorbed fragment and each step was calculated alone on a slab about 11 to 14 Å wide. Learned potentials proposed poses and paths, and rev-vdW-DF2 gave the structures and the adsorbates' harmonic vibrations. r²SCAN+rVV10, optB88-vdW and RPBE are single points on those. optB88-vdW is close kin to rev-vdW-DF2, so their agreement shows little. RPBE has no dispersion, and can leave a molecule unbound on those structures, which acts as a false barrier to its landing, so its kinetics means little for bulky precursors.", "network": "The steps were listed by rule: the loss of each ligand, the scissions of small fragments, chosen transfers of H and of ligands, and the ways to volatile products. A step outside that list may be faster. A metal complex or silane that any of our cycles doses is taken only in the pose in which it lands, even where a step makes it on the face. Some have a form that is lower by 0.2 to about 2 eV, so such a step can be far too slow. A larger ligand breaks down only by the one or two routes that a rough search with the learned potential PET-MAD found easiest, and takes H in one order. That choice matters: for one Ru precursor, adding other cycles' carbon fragments cut the growth 7 to 600 times, and the precursor's own deposition thousands of times.", "rates": "Harmonic transition-state theory, on the adsorbates' own modes less a saddle's lowest, with those under 50 cm⁻¹ raised to that, and ideal gases with their full entropy. There's no tunnelling, and equivalent paths count once. Diffusion and a molecule's landing in its adsorbed state are assumed to have no barrier. An atom joins or leaves a solid, with no barrier, as a bare adatom. On a flat face a lone one usually lies well above the solid, so the last ligand may leave more easily at a real step or island. A metal atom can also do so with one of the face's O, as at a kink, and in a further run with one halogen. Either can give etching, which may or may not be real. Where DFT's layers of a compound film's own elements, or of Al or Zn, gather into islands, atoms also pass straight between those and the solids, which can speed etching as well as growth, though a step's values are a lone adatom's. Other atoms first have to leave theirs.", "simulation": "Our own mean-field rate equations, with 15 sites a nm² and nothing fitted to measurements, ran from the clean face for up to 100 cycles. Residues can go on building up for thousands, so even a growth that isn't marked as still changing may later fall, or stop. By-products never return, one with a metal, Si or B but no C or H leaves no faster than its vapour pressure in that functional allows (where it isn't also a reactant, and the calculated solids and 100 Pa of O2 can make it up; RPBE's is often many powers of ten above the others', and can give false etching), and the face keeps its structure. In a cycle, residues stay on top and block the face, and a solid that their chemical potentials favour is only noted. The precursor was also run by itself, on the steps that all its cycles on this face share, and once more with its metal's carbides, nitrides, oxides and phosphides free to grow and one atomic layer of the film within reach. Any carbon of its own can also become graphite, with no barrier, in a third such run, and in no other. In those three its own O, and its N except on a nitride, are crowded as its other fragments are. No other solid has a surface of its own, so the model can miss the growth of an oxide that ends a real window. The cycles ended sooner only where they repeated exactly, or were very slow to integrate. Any others are marked as still changing if their deposit varied by over 5% plus 0.005 atoms a nm² in the last 30, unless they swing. A swing's mean can depend on the time steps. Bare foreign adatoms that are under 1e-20 a site name no solid, unless the face also holds islands of them, or bare carbon chains.", "crowding": "A fragment's binding weakens as in DFT's layers of it, or of one with the same two or more atoms other than H, and steeply beyond the densest, which a small cell can make too sharp for a large ligand. Any other, and NH3, is raised by the layer's spreading pressure times its van der Waals footprint, and if it's volatile by at most its binding. Any attraction in DFT's layers is left out, unless single atoms gather into islands. A gas with a calculated vapour pressure counts as volatile above 1e-4 Pa, a sharp switch that can itself start or stop the growth. Only this cycle's own layers lend their curves, so another cycle on this face may crowd the same fragment differently. A molecule that may lie on top of the layer takes almost no room, so one that evaporates slowly can pile up past a layer. A metal complex's saddle is raised as its reactants are, and any other by the mean of its two sides. There are no hydrogen bonds between unlike species, so NH3 and H2O are hindered too much. In 5678 of our rev-vdW-DF2 calculations of a fragment or a saddle in a layer of another, made after this rule was chosen, the mean rise was 0.52 eV, and 0.80 eV by this rule, whose mean error was 0.50 eV (77% of the rises' mean size). 40% of those layers were of O, CO, Cl or F, and 75% on pure metals. A full layer can jam, since a step's products need their whole size in it, which can give a false lack of growth. Growth can be very sensitive to those sizes: making one residue 7% smaller cut one cycle's a hundredfold, and giving fragments that differ only in H their own sizes, in place of one, moved some onsets by over 200 K, in several functionals alike. The model also assumes that H crowds only H, that bare metal atoms crowd only each other, that a co-reactant's own O, N, halogen, Si, B, Al or Zn species crowd only each other (but for O beside a halide or oxide precursor), and that all the rest crowd each other. In DFT's layers those groups do crowd each other. The assumption stands in for a real layer's defects and for reactions on top of it, so the groups' amounts can add up to more than a real face holds. One further run has a single group. Where a layer was calculated in two cells, and its lone fragment binds more strongly in the wider one than in the narrower, that gain is left out, as is any smaller repulsion."}, "checks_against_measurements": ["This model missed our pass mark against published processes (70% of each outcome right, and temperatures within 50 K, better than guessing their median and 75% in order). So did an earlier version, whose cases guided its changes. It ran at its own doses, on flat faces, and is fitted to no case, but wasn't built blind to any. Growth counted, self-limited or not, at any temperature that the paper tried, unless one foreign solid stayed favoured. The figures are rev-vdW-DF2's. Its new cases are too few for a pass. Of 6 processes that grew the metal, it grew it in 3, but all of those are just old cases with one more dose. In 6 that grew an oxide or a nitride, it grew no metal, but nothing else either. For 7 precursors, its temperatures of decomposition were a mean 219 K from the published ones (42% of the absolute temperature; +162 K with its sign), or 120 K (23%; +40 K) if their carbon can become graphite, against 85 K for guessing their median. Many of the published ones are only upper bounds, and one is disputed. On the old cases, which are no test of the changes, it grew the metal in 19 of the 24 that did (RPBE in 4, and rev-vdW-DF2 in 2 if every adsorbate crowds every other), and wrongly in 3 of the 11 that didn't. It was off by 78 K (16%; +58 K) in 18 lowest reported temperatures of growth, against 47 K for guessing, and by 267 K (50%; +255 K) in 8 of decomposition, or 126 K (24%; +37 K) with graphite, against 86 K. Temperatures outside 50 to 650 °C count as those ends, and without graphite 9 of the 15 precursors didn't decompose below 650 °C. Most of the processes that grew the metal burn the ligands of Ru, Rh or Ir, and none confirms the model's growth from a chloride, or of a silicide or an aluminide.", "The model also missed our pass mark on published processes for Co, Cu, Ni, Pt, W and four nitrides, with no silicide or aluminide among them. They were listed beforehand, but the model was then changed after runs on closely related cycles, and a few weren't calculated. In rev-vdW-DF2 it grew the metal in 13 of 15 that did (7 if every adsorbate crowds every other, and 4 in RPBE), though two of those were only a Cu precursor's own decomposition. The count stayed at 13 until more of nitrogen's steps were added, which made it 14, but that came after these results had been seen, so the gain is no test. It grew the metal in just 2 of 12 more that had been set aside as poorer tests. It grew a conducting nitride in 2 of 10 that did, and only from 450 °C. Of 28 that gave an oxide, another nitride or nothing, it wrongly grew the conductor in 11 (4 with that crowding), and nothing in 14. With O₂ or O₃ as the only co-reactant, all 12 processes of Co, Cu, Ni and W really gave oxides, but it gave the metal in 7. It was off by a mean 122 K (23% of the absolute temperature; +89 K with its sign) in 11 lowest reported temperatures of growth, most of all on the nitrides, against 79 K for guessing their median. In 11 temperatures of decomposition, many only bounds and none on Cu or Ni, it was off by 264 K (51%; +264 K), or 135 K (26%; +84 K) with graphite, against 66 K. Those figures count as 650 °C the 2 that didn't grow below that, and the 7 that didn't decompose (1 with graphite).", "Against the tabulated enthalpies of 26 whole reactions of 12 precursors (halides, carbonyls and RuO₄), for each molecule of precursor, the mean absolute error was 1.57 eV (47% of the mean size) in rev-vdW-DF2, 1.59 (47%) in r²SCAN+rVV10, 1.94 (57%) in optB88-vdW and 1.76 (52%) in RPBE. Every one was too far uphill in every method, so the methods' spread doesn't show this error. VASP repeated three of them in all but RPBE, and was a further 0.05 to 0.36 eV uphill (2% to 13% of the error). In rev-vdW-DF2, 93 differences between them of over 0.3 eV (5.1 on average) were 15% off, and 95% had the right sign. So rev-vdW-DF2 missed our pass mark (0.5 eV and 15%). For 3 that burn two precursors' ligands, the mean absolute error was 5.53 eV (8.9% of the mean size) in rev-vdW-DF2, 4.46 (7.1%) in r²SCAN+rVV10, 5.67 (9.1%) in optB88-vdW and 4.88 (7.8%) in RPBE. So rev-vdW-DF2 missed our pass mark (the same).", "Against 15 barriers of small molecules on Ru, Rh, Ir and NiAl, derived from measurements (three are those of functionals that match molecular beams, one of them RPBE), the mean absolute error was 0.41 eV (46% of the mean size) in rev-vdW-DF2, 0.50 (55%) in r²SCAN+rVV10, 0.35 (39%) in optB88-vdW and 0.16 (18%) in RPBE. On average rev-vdW-DF2 put the 7 from the gas 0.56 eV (77%) too low, the 5 splittings on the surface 0.29 eV (31%) too low and the 3 recombinations 0.28 eV (22%) too high. In rev-vdW-DF2, 29 differences between them of over 0.2 eV (0.87 on average) were 58% off, and 86% had the right sign. So rev-vdW-DF2 missed our pass mark (0.2 eV and 25%, with differences under 50% off and 85% right in sign). RPBE met it. Trends between faces are barely tested. No measured case had a halogen, a precursor or a large ligand, or was on Mo or a silicide.", "Against 9 binding energies of H, O and small molecules on Ru, Rh and Ir, derived from measurements, the mean absolute error was 0.33 eV (29% of the mean size) in rev-vdW-DF2, 0.49 (43%) in r²SCAN+rVV10, 0.33 (29%) in optB88-vdW and 0.29 (25%) in RPBE. In rev-vdW-DF2, all of them were too strong. RPBE's error is mostly that of NH₃ and two alkanes, which it binds too weakly or not at all. In rev-vdW-DF2, 7 differences between them of over 0.2 eV (0.61 on average) were 25% off, and 100% had the right sign. So rev-vdW-DF2 missed our pass mark (0.2 eV and 25%, with differences under 50% off and 85% right in sign). Trends between faces are barely tested. No measured case had a halogen, a precursor or a large ligand, or was on Mo or a compound."], "this_network": {"fragments": 90, "steps": {"with a saddle": 136, "with no saddle on their lowest proposed path": 3, "with an estimated top": 2}, "layers": 13}, "how_steps_are_given": "Each functional's list is the reaction energy and the barrier (electronic, in eV), and log10 of the rate constant per second at 200, 300 and 400 °C. All are for the bare face, and count from reactants that lie apart, so crowding changes them. A rate is the constant times each reactant's coverage, and a landing's is for one site at its dose's pressure. The bonds and the prefactor are rev-vdW-DF2's, and the prefactor goes with the electronic barrier at 300 °C. The lists of fastest steps rank only scissions, chosen transfers and desorption, and not additions or most other reverse steps, which may be faster.", "cycle": {"simulation": "rev-vdW-DF2's at 400 °C", "outcome": "no growth of W, with solid WC favoured", "route": "A closed route for one unit of film, which doesn't run at any useful rate. It's pieced together from the commonest steps in any of that simulation's cycles, with a preference for taking up a co-reactant and for ordinary by-products.", "net": {"reaction": "W((CH3)3CN)2(N(CH3)2)2(g) + 6 (CH3)3CNH2(g) → W(s) + 12 CH3CH2CH3(g) + 5 N2(g)", "electronic energy, and free energy at 200, 300 and 400 °C with each gas at 1 bar, in eV": {"rev-vdW-DF2": [-1.26, -9.45, -10.98, -12.49], "r²SCAN+rVV10": [-1.13, -9.32, -10.85, -12.36], "optB88-vdW": [-1.51, -9.7, -11.23, -12.74], "RPBE": [-5.29, -13.47, -15.01, -16.52]}, "agreement": "The functionals agree on the sign at 300 °C, where they differ by up to 4.16 eV, or 35% of its mean size.", "by_other_methods": {"about": "Enthalpy at 298 K, partly from measurement. The gases and the solid's free atoms are in each method, in Gaussians, with rev-vdW-DF2's vibrations. The atoms condense by their elements' measured enthalpies of sublimation (CRC Handbook, 2000), and a compound forms from its elements in rev-vdW-DF2. It has no spin–orbit coupling, whose lowering of a heavy atom would put deposition further downhill. No rate or simulation uses it. Against the tabulated enthalpies of 12 reductions of gaseous halides and oxides by H₂, the mean absolute error was 0.46 eV (20% of the mean size) in ωB97M-V, 0.55 (23%) in ωB97M(2) and 0.35 (15%) in CCSD(T). So ωB97M-V missed our pass mark (0.5 eV and 15%). On the 26 reactions by which the slabs' methods were checked, the mean absolute error was 0.72 eV (21% of the mean size) in ωB97M-V, 0.85 (25%) in ωB97M(2) and 0.32 (9.4%) in CCSD(T). On the 3 that burn ligands, the mean absolute error was 1.68 eV (2.7% of the mean size) in ωB97M-V, 1.68 (2.7%) in ωB97M(2) and 0.32 (2.1%) in CCSD(T) (on the 1 that gave a value). No scored case had Rh or Ir.", "enthalpy_at_25_°C_eV": {"ωB97M-V": -3.71, "ωB97M(2)": -3.31}}}, "doses": [{"dose": "W((CH3)3CN)2(N(CH3)2)2", "sum": "W((CH3)3CN)2(N(CH3)2)2(g) + 12 C2* + 66 H* → W(s) + 12 CH3CH2CH3(g) + 4 N*", "steps": [{"step": "W((CH3)3CN)2(N(CH3)2)2(g) → W((CH3)3CN)2(N(CH3)2)2*", "rev-vdW-DF2": [-4.58, 0.0, 3.6, 3.6, 3.5], "r²SCAN+rVV10": [-5.2, 0.0, 3.6, 3.6, 3.5], "optB88-vdW": [-4.61, 0.0, 3.6, 3.6, 3.5], "RPBE": [-0.61, 0.0, -0.2, -1.4, -2.1]}, {"step": "W((CH3)3CN)2(N(CH3)2)2* → W((CH3)3CN)2(N(CH3)2)* + N(CH3)2*", "rev-vdW-DF2": [-0.97, 0.19, 12.0, 12.3, 12.5], "r²SCAN+rVV10": [-1.11, 0.18, 12.1, 12.4, 12.6], "optB88-vdW": [-0.86, 0.2, 11.9, 12.2, 12.5], "RPBE": [-1.41, 0.0, 13.0, 13.1, 13.1], "bonds_at_the_saddle": "W–N 3.57 Å", "log10_prefactor": 14.0}, {"step": "W((CH3)3CN)2(N(CH3)2)* → W((CH3)3CN)2* + N(CH3)2*", "rev-vdW-DF2": [-0.44, 0.96, 2.8, 4.5, 5.7], "r²SCAN+rVV10": [-0.4, 1.01, 2.3, 4.1, 5.3], "optB88-vdW": [-0.46, 1.0, 2.4, 4.1, 5.4], "RPBE": [-0.55, 1.39, -1.8, 0.7, 2.5], "bonds_at_the_saddle": "W–N 2.59 Å", "log10_prefactor": 12.9}, {"step": "W((CH3)3CN)2* → W(CH3C(CH2)(CH3)N)((CH3)3CN)* + H*", "rev-vdW-DF2": [-0.76, 0.68, 6.2, 7.1, 7.8], "r²SCAN+rVV10": [-1.08, 0.5, 8.2, 8.8, 9.2], "optB88-vdW": [-0.46, 0.98, 3.1, 4.5, 5.6], "RPBE": [0.06, 1.5, -2.4, 0.0, 1.7], "bonds_at_the_saddle": "C–H 1.41 Å", "log10_prefactor": 13.2}, {"step": "W(CH3C(CH2)(CH3)N)((CH3)3CN)* → W((CH3)3CN)* + CH3C(CH2)(CH3)N*", "rev-vdW-DF2": [-0.15, 0.86, 5.2, 6.9, 8.0], "r²SCAN+rVV10": [-0.23, 1.01, 3.6, 5.5, 6.9], "optB88-vdW": [-0.17, 0.74, 6.5, 7.9, 8.9], "RPBE": [-0.37, 0.4, 10.2, 10.9, 11.5], "bonds_at_the_saddle": "W–C 3.19 Å", "log10_prefactor": 14.5}, {"step": "W((CH3)3CN)* → W(CH3C(CH2)(CH3)N)* + H*", "rev-vdW-DF2": [-0.2, 0.68, 6.5, 7.6, 8.3], "r²SCAN+rVV10": [-0.3, 0.7, 6.3, 7.4, 8.2], "optB88-vdW": [-0.15, 0.75, 5.8, 7.0, 7.8], "RPBE": [-0.17, 0.72, 6.1, 7.2, 8.0], "bonds_at_the_saddle": "C–H 1.49 Å", "log10_prefactor": 13.5}, {"step": "W(CH3C(CH2)(CH3)N)* → W* + CH3C(CH2)(CH3)N*", "rev-vdW-DF2": [-0.29, 0.15, 11.0, 11.3, 11.5], "r²SCAN+rVV10": [-0.36, 0.14, 11.1, 11.4, 11.6], "optB88-vdW": [-0.22, 0.16, 10.8, 11.1, 11.4], "RPBE": [-0.25, 0.21, 10.4, 10.8, 11.0], "bonds_at_the_saddle": "W–C 2.58 Å", "log10_prefactor": 12.6}, {"step": "CH3C(CH2)(CH3)N* → CH3C(CH2)CH3* + N*", "times": "2", "rev-vdW-DF2": [-0.45, 0.71, 6.4, 7.6, 8.5], "r²SCAN+rVV10": [-0.59, 0.73, 6.2, 7.4, 8.3], "optB88-vdW": [-0.42, 0.72, 6.3, 7.5, 8.4], "RPBE": [-0.45, 0.74, 6.0, 7.3, 8.2], "bonds_at_the_saddle": "C–N 1.98 Å", "log10_prefactor": 13.9}, {"step": "CH3C(CH2)CH3* → CH3C(CH2)CH2* + H*", "times": "2", "rev-vdW-DF2": [-0.9, 0.51, 8.5, 9.4, 10.0], "r²SCAN+rVV10": [-1.12, 0.51, 8.5, 9.4, 10.0], "optB88-vdW": [-0.76, 0.57, 7.9, 8.9, 9.5], "RPBE": [-0.79, 0.58, 7.8, 8.7, 9.4], "bonds_at_the_saddle": "C–H 1.47 Å", "log10_prefactor": 13.9}, {"step": "CH3C(CH2)CH2* → CH3C(CH)CH2* + H*", "times": "2", "rev-vdW-DF2": [-0.49, 0.41, 10.3, 10.9, 11.3], "r²SCAN+rVV10": [-0.56, 0.46, 9.8, 10.5, 11.0], "optB88-vdW": [-0.48, 0.42, 10.2, 10.8, 11.3], "RPBE": [-0.49, 0.43, 10.1, 10.7, 11.2], "bonds_at_the_saddle": "C–H 1.74 Å", "log10_prefactor": 14.5}, {"step": "CH3C(CH)CH2* → CH3C(CH)CH* + H*", "times": "2", "rev-vdW-DF2": [-0.54, 0.33, 11.3, 11.7, 12.0], "r²SCAN+rVV10": [-0.64, 0.32, 11.3, 11.7, 12.0], "optB88-vdW": [-0.52, 0.36, 10.9, 11.4, 11.8], "RPBE": [-0.53, 0.36, 10.9, 11.4, 11.8], "bonds_at_the_saddle": "C–H 1.63 Å", "log10_prefactor": 14.6}, {"step": "CH3C(CH)CH* → CH3CCH* + CH*", "times": "2", "rev-vdW-DF2": [-1.55, 0.15, 11.6, 11.8, 12.0], "r²SCAN+rVV10": [-1.85, 0.08, 12.4, 12.5, 12.6], "optB88-vdW": [-1.49, 0.22, 10.8, 11.2, 11.5], "RPBE": [-1.59, 0.21, 10.9, 11.3, 11.6], "bonds_at_the_saddle": "C–C 1.83 Å", "log10_prefactor": 13.2}, {"step": "N(CH3)2* → CH3NCH2* + H*", "times": "2", "rev-vdW-DF2": [-0.93, 0.49, 8.7, 9.4, 9.9], "r²SCAN+rVV10": [-1.16, 0.49, 8.6, 9.3, 9.8], "optB88-vdW": [-0.8, 0.57, 7.8, 8.7, 9.3], "RPBE": [-0.86, 0.54, 8.1, 8.9, 9.5], "bonds_at_the_saddle": "C–H 1.47 Å", "log10_prefactor": 13.7}, {"step": "CH3NCH2* → CH3NCH* + H*", "times": "2", "rev-vdW-DF2": [-0.7, 0.27, 11.2, 11.6, 11.9], "r²SCAN+rVV10": [-0.89, 0.28, 11.1, 11.5, 11.8], "optB88-vdW": [-0.64, 0.3, 11.0, 11.4, 11.7], "RPBE": [-0.67, 0.29, 11.0, 11.4, 11.7], "bonds_at_the_saddle": "C–H 1.63 Å", "log10_prefactor": 14.0}, {"step": "CH3NCH* → CH3N* + CH*", "times": "2", "rev-vdW-DF2": [-1.26, 0.59, 7.2, 8.2, 8.9], "r²SCAN+rVV10": [-1.36, 0.69, 6.2, 7.4, 8.2], "optB88-vdW": [-1.29, 0.53, 7.8, 8.7, 9.4], "RPBE": [-1.3, 0.57, 7.4, 8.4, 9.1], "bonds_at_the_saddle": "C–N 2.00 Å", "log10_prefactor": 13.4}, {"step": "CH3N* → CH2N* + H*", "times": "2", "rev-vdW-DF2": [-0.19, 0.52, 8.1, 8.8, 9.3], "r²SCAN+rVV10": [-0.3, 0.49, 8.4, 9.1, 9.6], "optB88-vdW": [-0.13, 0.6, 7.2, 8.1, 8.7], "RPBE": [-0.11, 0.62, 7.0, 7.9, 8.6], "bonds_at_the_saddle": "C–H 1.56 Å", "log10_prefactor": 13.4}, {"step": "CH2N* → HCN* + H*", "times": "2", "rev-vdW-DF2": [-0.84, 0.38, 10.5, 10.9, 11.3], "r²SCAN+rVV10": [-1.12, 0.27, 11.6, 11.9, 12.1], "optB88-vdW": [-0.72, 0.49, 9.3, 10.0, 10.5], "RPBE": [-0.79, 0.45, 9.7, 10.3, 10.7], "bonds_at_the_saddle": "C–H 1.45 Å", "log10_prefactor": 14.3}, {"step": "HCN* → CH* + N*", "times": "2", "rev-vdW-DF2": [-0.8, 0.97, 3.3, 5.0, 6.3], "r²SCAN+rVV10": [-0.92, 1.04, 2.6, 4.5, 5.8], "optB88-vdW": [-0.84, 0.92, 3.9, 5.5, 6.7], "RPBE": [-0.83, 0.98, 3.2, 5.0, 6.2], "bonds_at_the_saddle": "C–N 2.00 Å", "log10_prefactor": 13.6}, {"step": "C2* + H* → CHC*", "times": "10", "rev-vdW-DF2": [0.15, 1.16, 1.2, 3.4, 4.9], "r²SCAN+rVV10": [0.28, 1.31, -0.4, 2.0, 3.7], "optB88-vdW": [0.13, 1.17, 1.1, 3.3, 4.8], "RPBE": [0.12, 1.2, 0.8, 3.0, 4.6], "bonds_at_the_saddle": "C–H 1.61 Å", "log10_prefactor": 13.6}, {"step": "C2* → 2 C*", "times": "2", "rev-vdW-DF2": [0.17, 1.89, -6.3, -2.8, -0.4], "r²SCAN+rVV10": [0.07, 1.94, -6.9, -3.3, -0.8], "optB88-vdW": [0.24, 1.89, -6.3, -2.8, -0.4], "RPBE": [0.37, 1.86, -6.0, -2.6, -0.2], "bonds_at_the_saddle": "C–C 2.04 Å", "log10_prefactor": 13.8}, {"step": "C* + H* → CH*", "times": "4", "rev-vdW-DF2": [-0.11, 1.17, 1.2, 3.3, 4.8], "r²SCAN+rVV10": [-0.01, 1.26, 0.3, 2.6, 4.2], "optB88-vdW": [-0.17, 1.16, 1.3, 3.4, 4.9], "RPBE": [-0.25, 1.06, 2.4, 4.3, 5.7], "bonds_at_the_saddle": "C–H 1.58 Å", "log10_prefactor": 13.6}, {"step": "CHC* + CH* → CHCCH*", "times": "10", "rev-vdW-DF2": [1.17, 1.54, -3.4, -0.5, 1.5], "r²SCAN+rVV10": [1.38, 1.74, -5.5, -2.2, 0.0], "optB88-vdW": [1.2, 1.57, -3.7, -0.8, 1.3], "RPBE": [1.24, 1.6, -4.0, -1.0, 1.1], "bonds_at_the_saddle": "C–C 1.91 Å", "log10_prefactor": 13.0}, {"step": "CHCCH* + H* → CH2CCH*", "times": "10", "rev-vdW-DF2": [0.21, 1.13, 1.4, 3.5, 5.0], "r²SCAN+rVV10": [0.38, 1.23, 0.3, 2.6, 4.2], "optB88-vdW": [0.09, 1.14, 1.2, 3.3, 4.8], "RPBE": [0.09, 1.14, 1.3, 3.4, 4.9], "bonds_at_the_saddle": "C–H 1.42 Å", "log10_prefactor": 13.4}, {"step": "CH2CCH* + H* → CH3CCH*", "times": "10", "rev-vdW-DF2": [-0.09, 0.58, 6.9, 8.0, 8.8], "r²SCAN+rVV10": [-0.03, 0.67, 6.0, 7.3, 8.2], "optB88-vdW": [-0.15, 0.61, 6.6, 7.8, 8.6], "RPBE": [-0.18, 0.6, 6.7, 7.8, 8.6], "bonds_at_the_saddle": "C–H 1.62 Å", "log10_prefactor": 13.1}, {"step": "CH3CCH* + H* → CH3CHCH*", "times": "12", "rev-vdW-DF2": [1.36, 1.41, -2.8, -0.1, 1.8], "r²SCAN+rVV10": [1.58, 1.58, -4.7, -1.7, 0.5], "optB88-vdW": [1.31, 1.39, -2.6, 0.0, 1.9], "RPBE": [1.35, 1.4, -2.7, 0.0, 1.8], "bonds_at_the_saddle": "C–H 1.24 Å", "log10_prefactor": 12.3}, {"step": "CH3CHCH* + H* → CH3CHCH2*", "times": "12", "rev-vdW-DF2": [0.68, 0.96, 3.0, 4.8, 6.0], "r²SCAN+rVV10": [0.78, 1.08, 1.7, 3.7, 5.2], "optB88-vdW": [0.64, 0.95, 3.1, 4.9, 6.1], "RPBE": [0.65, 0.96, 2.9, 4.7, 6.0], "bonds_at_the_saddle": "C–H 1.63 Å", "log10_prefactor": 13.2}, {"step": "CH3CHCH2* + H* → CH3CH2CH2*", "times": "12", "rev-vdW-DF2": [0.6, 0.84, 3.9, 5.6, 6.7], "r²SCAN+rVV10": [0.73, 0.97, 2.5, 4.4, 5.7], "optB88-vdW": [0.54, 0.83, 4.0, 5.6, 6.8], "RPBE": [0.5, 0.81, 4.3, 5.9, 7.0], "bonds_at_the_saddle": "C–H 1.52 Å", "log10_prefactor": 12.9}, {"step": "CH3CH2CH2* + H* → CH3CH2CH3*", "times": "12", "rev-vdW-DF2": [0.82, 1.49, -2.0, 0.9, 2.9], "r²SCAN+rVV10": [1.11, 1.78, -5.1, -1.7, 0.8], "optB88-vdW": [0.6, 1.36, -0.7, 2.0, 3.8], "RPBE": [0.41, 1.32, -0.2, 2.4, 4.2], "bonds_at_the_saddle": "C–H 1.55 Å", "log10_prefactor": 14.0}, {"step": "CH3CH2CH3* → CH3CH2CH3(g)", "times": "12", "rev-vdW-DF2": [0.38, 0.38, 11.5, 12.1, 12.4], "r²SCAN+rVV10": [0.47, 0.47, 10.5, 11.3, 11.8], "optB88-vdW": [0.44, 0.44, 10.8, 11.5, 12.0], "RPBE": [-0.24, 0.0, 13.0, 13.1, 13.1], "log10_prefactor": 15.4}, {"step": "W* → W(s)", "reaction_energy_eV": {"rev-vdW-DF2": -1.3, "r²SCAN+rVV10": -1.36, "optB88-vdW": -1.22, "RPBE": -1.2}}]}, {"dose": "(CH3)3CNH2", "sum": "6 (CH3)3CNH2(g) + 4 N* → 5 N2(g) + 12 C2* + 66 H*", "steps": [{"step": "(CH3)3CNH2(g) → (CH3)3CNH2*", "times": "6", "rev-vdW-DF2": [-1.41, 0.0, 5.0, 4.9, 4.9], "r²SCAN+rVV10": [-1.6, 0.0, 5.0, 4.9, 4.9], "optB88-vdW": [-1.46, 0.0, 5.0, 4.9, 4.9], "RPBE": [-0.43, 0.0, 4.7, 4.2, 3.8]}, {"step": "(CH3)3CNH2* → CH3C(CH2)(CH3)NH2* + H*", "times": "6", "rev-vdW-DF2": [-0.66, 0.59, 7.3, 8.1, 8.7], "r²SCAN+rVV10": [-0.83, 0.58, 7.4, 8.2, 8.8], "optB88-vdW": [-0.55, 0.68, 6.3, 7.3, 8.1], "RPBE": [-0.38, 0.79, 5.1, 6.4, 7.2], "bonds_at_the_saddle": "C–H 1.50 Å", "log10_prefactor": 13.3}, {"step": "CH3C(CH2)(CH3)NH2* → CH3C(CH)(CH3)NH2* + H*", "times": "6", "rev-vdW-DF2": [-0.73, 0.48, 9.4, 10.0, 10.5], "r²SCAN+rVV10": [-0.89, 0.46, 9.6, 10.2, 10.7], "optB88-vdW": [-0.65, 0.57, 8.4, 9.2, 9.8], "RPBE": [-0.62, 0.61, 8.0, 8.9, 9.6], "bonds_at_the_saddle": "C–H 1.51 Å", "log10_prefactor": 14.3}, {"step": "CH3C(CH)(CH3)NH2* → CH3C(C)(CH3)NH2* + H*", "times": "6", "rev-vdW-DF2": [-0.72, 0.24, 11.4, 11.8, 12.0], "r²SCAN+rVV10": [-0.89, 0.24, 11.4, 11.8, 12.0], "optB88-vdW": [-0.69, 0.25, 11.3, 11.6, 11.9], "RPBE": [-0.77, 0.25, 11.3, 11.6, 11.8], "bonds_at_the_saddle": "C–H 1.63 Å", "log10_prefactor": 13.8}, {"step": "CH3C(C)(CH3)NH2* → CH3C(C)CH3* + NH2*", "times": "6", "rev-vdW-DF2": [-0.57, 0.83, 5.5, 6.9, 7.9], "r²SCAN+rVV10": [-0.58, 0.83, 5.4, 6.9, 7.9], "optB88-vdW": [-0.59, 0.82, 5.5, 6.9, 7.9], "RPBE": [-0.51, 0.93, 4.4, 6.0, 7.2], "bonds_at_the_saddle": "C–N 1.96 Å", "log10_prefactor": 14.2}, {"step": "CH3C(C)CH3* → CH3C(C)CH2* + H*", "times": "6", "rev-vdW-DF2": [-0.7, 0.48, 8.7, 9.3, 9.8], "r²SCAN+rVV10": [-0.88, 0.4, 9.4, 10.0, 10.4], "optB88-vdW": [-0.57, 0.57, 7.6, 8.5, 9.1], "RPBE": [-0.53, 0.63, 7.1, 8.0, 8.7], "bonds_at_the_saddle": "C–H 1.44 Å", "log10_prefactor": 13.5}, {"step": "CH3C(C)CH2* → CH3C(C)CH* + H*", "times": "6", "rev-vdW-DF2": [-0.56, 0.4, 10.4, 10.9, 11.3], "r²SCAN+rVV10": [-0.77, 0.4, 10.3, 10.9, 11.3], "optB88-vdW": [-0.49, 0.43, 10.1, 10.7, 11.1], "RPBE": [-0.58, 0.38, 10.6, 11.1, 11.5], "bonds_at_the_saddle": "C–H 1.53 Å", "log10_prefactor": 14.4}, {"step": "CH3C(C)CH* → CH3CC* + CH*", "times": "6", "rev-vdW-DF2": [-1.24, 0.39, 8.7, 9.4, 9.9], "r²SCAN+rVV10": [-1.44, 0.39, 8.7, 9.4, 9.9], "optB88-vdW": [-1.21, 0.42, 8.4, 9.1, 9.7], "RPBE": [-1.23, 0.49, 7.7, 8.6, 9.2], "bonds_at_the_saddle": "C–C 1.84 Å", "log10_prefactor": 12.8}, {"step": "CH3CC* → CH2CC* + H*", "times": "6", "rev-vdW-DF2": [0.13, 0.71, 6.6, 7.7, 8.5], "r²SCAN+rVV10": [0.05, 0.73, 6.4, 7.6, 8.4], "optB88-vdW": [0.18, 0.8, 5.7, 6.9, 7.8], "RPBE": [0.23, 0.84, 5.2, 6.6, 7.5], "bonds_at_the_saddle": "C–H 1.62 Å", "log10_prefactor": 14.0}, {"step": "CH2CC* → CHCC* + H*", "times": "6", "rev-vdW-DF2": [-0.29, 0.8, 6.0, 7.3, 8.1], "r²SCAN+rVV10": [-0.48, 0.72, 6.8, 7.9, 8.7], "optB88-vdW": [-0.18, 0.92, 4.7, 6.2, 7.2], "RPBE": [-0.15, 0.94, 4.5, 6.0, 7.1], "bonds_at_the_saddle": "C–H 1.43 Å", "log10_prefactor": 14.3}, {"step": "CHCC* → C2* + CH*", "times": "6", "rev-vdW-DF2": [-1.25, 0.34, 9.8, 10.4, 10.8], "r²SCAN+rVV10": [-1.45, 0.34, 9.8, 10.4, 10.8], "optB88-vdW": [-1.28, 0.33, 9.9, 10.5, 10.9], "RPBE": [-1.31, 0.34, 9.8, 10.4, 10.8], "bonds_at_the_saddle": "C–C 1.90 Å", "log10_prefactor": 13.4}, {"step": "NH2* → NH* + H*", "times": "6", "rev-vdW-DF2": [-0.98, 0.58, 9.0, 9.8, 10.3], "r²SCAN+rVV10": [-1.17, 0.51, 9.7, 10.3, 10.8], "optB88-vdW": [-0.92, 0.66, 8.1, 9.0, 9.7], "RPBE": [-0.89, 0.66, 8.2, 9.1, 9.7], "bonds_at_the_saddle": "N–H 1.23 Å", "log10_prefactor": 14.8}, {"step": "CH* → C* + H*", "times": "12", "rev-vdW-DF2": [0.11, 1.28, 0.6, 2.8, 4.4], "r²SCAN+rVV10": [0.01, 1.27, 0.7, 2.9, 4.4], "optB88-vdW": [0.17, 1.33, 0.1, 2.3, 4.0], "RPBE": [0.25, 1.32, 0.2, 2.5, 4.1], "bonds_at_the_saddle": "C–H 1.58 Å", "log10_prefactor": 14.1}, {"step": "NH* → H* + N*", "times": "6", "rev-vdW-DF2": [-0.22, 1.24, 1.7, 3.7, 5.2], "r²SCAN+rVV10": [-0.34, 1.28, 1.3, 3.4, 4.9], "optB88-vdW": [-0.2, 1.29, 1.2, 3.3, 4.8], "RPBE": [-0.24, 1.24, 1.7, 3.7, 5.2], "bonds_at_the_saddle": "N–H 1.36 Å", "log10_prefactor": 14.7}, {"step": "2 C* → C2*", "times": "6", "rev-vdW-DF2": [-0.17, 1.71, -4.8, -1.7, 0.5], "r²SCAN+rVV10": [-0.07, 1.87, -6.5, -3.1, -0.7], "optB88-vdW": [-0.24, 1.65, -4.1, -1.1, 1.0], "RPBE": [-0.37, 1.5, -2.5, 0.2, 2.2], "bonds_at_the_saddle": "C–C 2.04 Å", "log10_prefactor": 13.4}, {"step": "2 N* → N2*", "times": "5", "rev-vdW-DF2": [2.17, 2.52, -13.3, -8.6, -5.3], "r²SCAN+rVV10": [2.31, 2.74, -15.6, -10.6, -7.0], "optB88-vdW": [2.24, 2.54, -13.4, -8.8, -5.5], "RPBE": [2.15, 2.49, -12.9, -8.3, -5.1], "bonds_at_the_saddle": "N–N 1.79 Å", "log10_prefactor": 13.5}, {"step": "N2* → N2(g)", "times": "5", "rev-vdW-DF2": [1.7, 1.7, -1.6, 1.5, 3.6], "r²SCAN+rVV10": [2.02, 2.02, -5.1, -1.4, 1.2], "optB88-vdW": [1.55, 1.55, 0.0, 2.8, 4.8], "RPBE": [0.9, 0.9, 6.9, 8.5, 9.7], "log10_prefactor": 16.4}]}]}, "competing_reactions": {"fastest_steps_of_each_reactant_and_ligand": {"W((CH3)3CN)2(N(CH3)2)2*": [{"step": "W((CH3)3CN)2(N(CH3)2)2* → W((CH3)3CN)2(N(CH3)2)* + N(CH3)2*", "values": "as above"}, {"step": "W((CH3)3CN)2(N(CH3)2)2* → W(CH3C(CH2)(CH3)N)((CH3)3CN)(N(CH3)2)2* + H*", "rev-vdW-DF2": [-0.68, 0.55, 8.5, 9.3, 9.8], "r²SCAN+rVV10": [-0.81, 0.58, 8.1, 9.0, 9.6], "optB88-vdW": [-0.56, 0.64, 7.5, 8.5, 9.2], "RPBE": [-0.55, 0.68, 7.1, 8.2, 8.9], "bonds_at_the_saddle": "C–H 1.51 Å", "log10_prefactor": 14.1}, {"step": "W((CH3)3CN)2(N(CH3)2)2* → W((CH3)3CN)2(CH3NCH2)(N(CH3)2)* + H*", "rev-vdW-DF2": [-1.07, 0.54, 8.3, 9.1, 9.7], "r²SCAN+rVV10": [-1.29, 0.51, 8.5, 9.3, 9.8], "optB88-vdW": [-0.92, 0.7, 6.6, 7.7, 8.5], "RPBE": [-1.03, 0.88, 4.7, 6.1, 7.1], "bonds_at_the_saddle": "C–H 1.54 Å", "log10_prefactor": 13.8}, {"step": "W((CH3)3CN)2(N(CH3)2)2* → W((CH3)3CN)2(N(CH3)2)2(g)", "rev-vdW-DF2": [4.58, 4.58, -25.4, -16.9, -10.9], "r²SCAN+rVV10": [5.2, 5.2, -32.0, -22.3, -15.5], "optB88-vdW": [4.61, 4.61, -25.8, -17.2, -11.1], "RPBE": [0.61, 0.61, 13.0, 13.1, 13.1], "log10_prefactor": 23.4}], "(CH3)3CNH2*": [{"step": "(CH3)3CNH2* → CH3C(CH2)(CH3)NH2* + H*", "values": "as above"}, {"step": "(CH3)3CNH2* → (CH3)3CNH* + H*", "rev-vdW-DF2": [-0.87, 0.78, 6.2, 7.3, 8.1], "r²SCAN+rVV10": [-1.02, 0.77, 6.3, 7.4, 8.2], "optB88-vdW": [-0.81, 0.86, 5.3, 6.6, 7.6], "RPBE": [-0.61, 0.98, 4.0, 5.6, 6.6], "bonds_at_the_saddle": "N–H 1.34 Å", "log10_prefactor": 14.2}, {"step": "(CH3)3CNH2* → (CH3)3CNH2(g)", "rev-vdW-DF2": [1.41, 1.41, 2.7, 5.2, 6.9], "r²SCAN+rVV10": [1.6, 1.6, 0.7, 3.5, 5.5], "optB88-vdW": [1.46, 1.46, 2.2, 4.7, 6.5], "RPBE": [0.43, 0.43, 13.0, 13.1, 13.1], "log10_prefactor": 17.6}], "(CH3)3CN*": [{"step": "(CH3)3CN* → CH3C(CH2)(CH3)N* + H*", "rev-vdW-DF2": [-0.32, 0.85, 5.2, 6.5, 7.4], "r²SCAN+rVV10": [-0.48, 0.87, 5.0, 6.4, 7.3], "optB88-vdW": [-0.18, 0.95, 4.1, 5.6, 6.7], "RPBE": [-0.12, 0.98, 3.8, 5.3, 6.4], "bonds_at_the_saddle": "C–H 1.56 Å", "log10_prefactor": 14.0}], "N(CH3)2*": [{"step": "N(CH3)2* → CH3NCH2* + H*", "values": "as above"}]}, "the_precursor_alone": {"about": "One dose and purge of the precursor on the clean face at 400 °C, in rev-vdW-DF2's simulation.", "gases_given_off_less_taken_up_per_nm2": {"H2(g)": 11, "W((CH3)3CN)2(N(CH3)2)2(g)": -0.76, "N2(g)": 0.04, "CH3C(CH2)CH3(g)": 0.0084}, "left_on_each_nm2": {"C2*": 4.5, "N*": 2.9, "C*": 0.061}, "one_of_its_routes": "W((CH3)3CN)2(N(CH3)2)2(g) → W(s) + 15 H2(g) + 6 C2* + 4 N*", "steps": [{"step": "W((CH3)3CN)2(N(CH3)2)2(g) → W((CH3)3CN)2(N(CH3)2)2*", "values": "as above"}, {"step": "W((CH3)3CN)2(N(CH3)2)2* → W((CH3)3CN)2(N(CH3)2)* + N(CH3)2*", "values": "as above"}, {"step": "W((CH3)3CN)2(N(CH3)2)* → W((CH3)3CN)2* + N(CH3)2*", "values": "as above"}, {"step": "W((CH3)3CN)2* → W(CH3C(CH2)(CH3)N)((CH3)3CN)* + H*", "values": "as above"}, {"step": "W(CH3C(CH2)(CH3)N)((CH3)3CN)* → W((CH3)3CN)* + CH3C(CH2)(CH3)N*", "values": "as above"}, {"step": "W((CH3)3CN)* → W(CH3C(CH2)(CH3)N)* + H*", "values": "as above"}, {"step": "W(CH3C(CH2)(CH3)N)* → W* + CH3C(CH2)(CH3)N*", "values": "as above"}, {"step": "CH3C(CH2)(CH3)N* → CH3C(CH3)N* + CH2*", "times": "2", "rev-vdW-DF2": [-0.38, 0.55, 8.2, 9.2, 9.8], "r²SCAN+rVV10": [-0.45, 0.53, 8.4, 9.3, 9.9], "optB88-vdW": [-0.34, 0.59, 7.8, 8.8, 9.5], "RPBE": [-0.37, 0.59, 7.7, 8.7, 9.5], "bonds_at_the_saddle": "C–C 2.09 Å", "log10_prefactor": 14.0}, {"step": "CH3C(CH3)N* → CH3C(CH2)N* + H*", "times": "2", "rev-vdW-DF2": [-0.7, 0.57, 8.0, 8.9, 9.5], "r²SCAN+rVV10": [-0.9, 0.59, 7.8, 8.7, 9.3], "optB88-vdW": [-0.58, 0.65, 7.2, 8.2, 8.9], "RPBE": [-0.59, 0.64, 7.3, 8.3, 9.0], "bonds_at_the_saddle": "C–H 1.54 Å", "log10_prefactor": 13.9}, {"step": "CH3C(CH2)N* → CH3C(CH)N* + H*", "times": "2", "rev-vdW-DF2": [-0.54, 0.35, 10.4, 10.9, 11.2], "r²SCAN+rVV10": [-0.64, 0.35, 10.4, 10.9, 11.3], "optB88-vdW": [-0.54, 0.39, 10.0, 10.6, 11.0], "RPBE": [-0.55, 0.37, 10.2, 10.7, 11.1], "bonds_at_the_saddle": "C–H 1.53 Å", "log10_prefactor": 14.0}, {"step": "CH3C(CH)N* → CH3CN* + CH*", "times": "2", "rev-vdW-DF2": [-0.93, 0.64, 7.1, 8.2, 8.9], "r²SCAN+rVV10": [-1.23, 0.55, 8.1, 9.0, 9.6], "optB88-vdW": [-0.84, 0.73, 6.1, 7.3, 8.2], "RPBE": [-0.96, 0.71, 6.3, 7.6, 8.4], "bonds_at_the_saddle": "C–C 1.91 Å", "log10_prefactor": 13.8}, {"step": "N(CH3)2* → CH3NCH2* + H*", "times": "2", "values": "as above"}, {"step": "CH3NCH2* → CH3NCH* + H*", "times": "2", "values": "as above"}, {"step": "CH3NCH* → CH3N* + CH*", "times": "2", "values": "as above"}, {"step": "CH3CN* → CH2CN* + H*", "times": "2", "rev-vdW-DF2": [0.31, 0.92, 4.6, 6.1, 7.1], "r²SCAN+rVV10": [0.25, 0.96, 4.1, 5.7, 6.8], "optB88-vdW": [0.38, 1.0, 3.7, 5.4, 6.5], "RPBE": [0.41, 1.05, 3.2, 4.9, 6.1], "bonds_at_the_saddle": "C–H 1.59 Å", "log10_prefactor": 14.1}, {"step": "CH2CN* → CHCN* + H*", "times": "2", "rev-vdW-DF2": [-0.27, 0.78, 6.0, 7.2, 8.1], "r²SCAN+rVV10": [-0.45, 0.71, 6.8, 7.9, 8.6], "optB88-vdW": [-0.16, 0.89, 4.8, 6.2, 7.2], "RPBE": [-0.13, 0.92, 4.5, 6.0, 7.0], "bonds_at_the_saddle": "C–H 1.43 Å", "log10_prefactor": 14.1}, {"step": "CHCN* → CN* + CH*", "times": "2", "rev-vdW-DF2": [-1.27, 0.35, 9.8, 10.4, 10.8], "r²SCAN+rVV10": [-1.48, 0.36, 9.7, 10.3, 10.8], "optB88-vdW": [-1.31, 0.33, 10.0, 10.6, 11.0], "RPBE": [-1.34, 0.35, 9.8, 10.4, 10.8], "bonds_at_the_saddle": "C–C 1.94 Å", "log10_prefactor": 13.5}, {"step": "CH3N* → CH2N* + H*", "times": "2", "values": "as above"}, {"step": "CH2N* → HCN* + H*", "times": "2", "values": "as above"}, {"step": "HCN* → CH* + N*", "times": "2", "values": "as above"}, {"step": "CN* → C* + N*", "times": "2", "rev-vdW-DF2": [-0.63, 1.5, -2.3, 0.4, 2.3], "r²SCAN+rVV10": [-0.75, 1.57, -3.1, -0.3, 1.8], "optB88-vdW": [-0.63, 1.48, -2.1, 0.6, 2.5], "RPBE": [-0.54, 1.49, -2.2, 0.5, 2.4], "bonds_at_the_saddle": "C–N 1.85 Å", "log10_prefactor": 13.6}, {"step": "CH2* → CH* + H*", "times": "2", "rev-vdW-DF2": [-0.88, 0.18, 11.9, 12.1, 12.2], "r²SCAN+rVV10": [-1.08, 0.09, 12.8, 12.9, 12.9], "optB88-vdW": [-0.86, 0.22, 11.4, 11.7, 11.9], "RPBE": [-0.92, 0.15, 12.2, 12.3, 12.5], "bonds_at_the_saddle": "C–H 1.46 Å", "log10_prefactor": 13.7}, {"step": "CH* → C* + H*", "times": "10", "values": "as above"}, {"step": "2 C* → C2*", "times": "6", "values": "as above"}, {"step": "2 H* → H2*", "times": "15", "rev-vdW-DF2": [1.03, 1.07, 2.5, 4.6, 6.0], "r²SCAN+rVV10": [1.21, 1.23, 0.6, 3.0, 4.8], "optB88-vdW": [1.0, 1.05, 2.8, 4.7, 6.1], "RPBE": [1.01, 1.06, 2.7, 4.7, 6.1], "bonds_at_the_saddle": "H–H 1.05 Å", "log10_prefactor": 14.0}, {"step": "H2* → H2(g)", "times": "15", "rev-vdW-DF2": [0.43, 0.43, 10.3, 11.0, 11.5], "r²SCAN+rVV10": [0.58, 0.58, 8.8, 9.7, 10.4], "optB88-vdW": [0.37, 0.37, 11.0, 11.5, 11.9], "RPBE": [0.25, 0.25, 12.2, 12.6, 12.8], "log10_prefactor": 14.8}, {"step": "W* → W(s)", "values": "as above"}]}, "by_thermodynamics": {"about": "Each reactant's most favourable overall reaction by itself or with the film, whatever its rate, among the calculated solids and this network's gases, by rev-vdW-DF2's free energy at 300 °C.", "W((CH3)3CN)2(N(CH3)2)2": {"reaction": "19 W(s) + W((CH3)3CN)2(N(CH3)2)2(g) → 4 W2N(s) + 12 WC(s) + 15 H2(g)", "electronic energy, and free energy at 200, 300 and 400 °C with each gas at 1 bar, in eV": {"rev-vdW-DF2": [-3.32, -14.01, -15.5, -17.01], "r²SCAN+rVV10": [-1.7, -12.39, -13.88, -15.39], "optB88-vdW": [-2.78, -13.46, -14.96, -16.47], "RPBE": [2.72, -7.97, -9.46, -10.97]}, "agreement": "The functionals agree on the sign at 300 °C, where they differ by up to 6.04 eV, or 45% of its mean size."}, "(CH3)3CNH2": {"reaction": "6 W(s) + (CH3)3CNH2(g) → W2N(s) + 4 WC(s) + 11/2 H2(g)", "electronic energy, and free energy at 200, 300 and 400 °C with each gas at 1 bar, in eV": {"rev-vdW-DF2": [-0.35, -3.87, -4.34, -4.81], "r²SCAN+rVV10": [0.3, -3.22, -3.69, -4.16], "optB88-vdW": [-0.29, -3.8, -4.27, -4.75], "RPBE": [1.54, -1.97, -2.44, -2.92]}, "agreement": "The functionals agree on the sign at 300 °C, where they differ by up to 1.90 eV, or 52% of its mean size."}}, "decomposition_in_the_gas": {"method": "Single points in Gaussian bases in our DFT code, on PBE0-D3(BJ) structures, for the single steps that a search with the learned potential OrbMol-v2 found likeliest. Saddles have transition-state theory's rates, and bonds that break without one a ceiling, from rejoining at every collision. The rates are for 10 Pa of the vapour in 100 Pa of N2, and are forward ones alone, so less is lost where the products rejoin. Surfaces, chains and routes of several steps aren't counted, and can be far faster. Against 5 measured rates of silanes' and aluminium alkyls' eliminations at high pressure, the rates were off by a mean factor of 18.1 in ωB97M-V, 19.8 in PBE0-D3(BJ) and 86.0 in r²SCAN-D4. As free-energy barriers, in ωB97M-V, 8 differences between them of over 0.2 eV (0.68 on average) were 29% off, and 100% had the right sign. So ωB97M-V missed our pass mark (tenfold, with differences under 50% off and 85% right in sign). No transition metal's rate was checked, nor the slowing at low pressure. These rates aren't in the simulation.", "W((CH3)3CN)2(N(CH3)2)2": {"fastest_at_400_°C": "W((CH3)3CN)2(N(CH3)2)2 → W((CH3)3CN)2(CH3NCH2) + HN(CH3)2", "log10 of the calculated channels' forward rate per second at 200, 300 and 400 °C": {"ωB97M-V": [-10.3, -5.3, -1.9], "PBE0-D3(BJ)": [-10.3, -5.1, -1.4], "r²SCAN-D4": [-8.5, -3.5, -0.1], "ωB97M(2)": [-10.2, -5.3, -1.8]}}, "(CH3)3CNH2": {"fastest_at_400_°C": "(CH3)3CNH2 → CH3C(CH3)NH2 + CH3", "log10 of a ceiling on the calculated channels' forward rate per second at 200, 300 and 400 °C": {"ωB97M-V": [-17.9, -11.6, -7.0], "PBE0-D3(BJ)": [-16.1, -9.9, -5.6], "r²SCAN-D4": [-13.8, -7.9, -3.9], "ωB97M(2)": [-18.6, -12.3, -7.6], "CCSD(T)": [-18.3, -11.8, -7.1]}}}}, "simulated_growth": {"about": "Simulated every 25 °C. Growth is the metal's atoms a nm² in the last cycle, and counts from 0.15. It's unlimited, as in chemical vapour deposition, if it's over 30 or if a dose of the precursor by itself still deposits over a quarter as much after 200 to 1,900 s of it, on the shared steps, which lack any traps or routes that this cycle's add. That deposit may then still be changing, by tenfold or more. What one reactant deposits otherwise is named at about that share, and etching is a net loss of the metal. Such rates assume an endless supply of gas. Self-limited growth needn't be saturated, since the cycle may clear the residues that stop a reactant by itself. A window is where growth is self-limited, the metal's share of the deposit is within 9 at.% of the film's, the precursor doesn't go on depositing with its residues, and no foreign solid is named. One is named only if it's favoured at the end of every dose (in unlimited growth, of the precursor's), among the elements and the incomplete set of compounds, nearly all binary, that were calculated. The face also has to hold over one atom a nm² of each of its foreign elements, even if only in whole ligands, so a solid may be favoured within a window too. Of several, the one that gains most for each of its atoms is named, though another may be more stable. All four functionals put every checked deposition from a halide, a carbonyl or RuO4 too far uphill, by about half of its enthalpy's mean size, so a lack of growth, or etching, may be false even where they agree.", "doubt": "The precursor's carbon has no sink in the model's main runs, so any that stays shuts the face, and limits the growth by assumption. A lack of deposition by the precursor alone, or a window's upper end, is therefore no sign that it's stable. In the other limit, if its carbon can also become graphite with no barrier, which may be too easy, the precursor alone first goes on depositing at 450 °C in rev-vdW-DF2. Only bare C atoms and chains become graphite, so any other fragments can jam the face, and delay that by over 100 K.", "rev-vdW-DF2": {"outcomes": {"50 °C": "no growth of W, with solid WC favoured", "75 to 150 °C": "no growth of W, with solid C favoured", "175 to 600 °C": "no growth of W, with solid WC favoured", "625 to 650 °C": "no growth of W, with solid C favoured"}, "°C": [100, 150, 200, 250, 300, 350, 400], "W in a cycle": [0, 0, 0, 0, 0, 0, 0], "W from the precursor alone, with no sink for its carbon": [0, 0, 0, 0, 0, 0, 0], "W from the precursor alone, if its residues can form solids, and its carbon graphite, with no barrier": [0, 0, 0, 0, 0, 0, 0.022], "C left in broken ligands by its first dose": [12, 12, 11, 10, 10, 9.5, 9.0], "at_400_°C_where_the_cycles_give_no_growth": {"left_on_each_nm2": {"C2*": 7.0, "N*": 5.9}}}, "r²SCAN+rVV10": {"outcomes": {"50 to 75 °C": "no growth of W, with solid WC favoured", "100 to 175 °C": "no growth of W, with solid C favoured", "200 to 650 °C": "no growth of W, with solid WC favoured"}, "°C": [100, 150, 200, 250, 300, 350, 400], "W in a cycle": [0, 0, 0, 0, 0, 0, 0], "W from the precursor alone, with no sink for its carbon": [0, 0, 0, 0, 0, 0, 0], "W from the precursor alone, if its residues can form solids, and its carbon graphite, with no barrier": [0, 0, 0, 0, 0, 0, 0], "C left in broken ligands by its first dose": [11, 12, 11, 10, 10, 9.8, 9.5], "at_400_°C_where_the_cycles_give_no_growth": {"left_on_each_nm2": {"C2*": 7.0, "N*": 5.9}}}, "optB88-vdW": {"outcomes": {"50 °C": "no growth of W, with solid WC favoured", "75 to 200 °C": "no growth of W, with solid C favoured", "225 to 450 °C": "no growth of W, with solid WC favoured", "475 to 650 °C": "no growth of W, with solid C favoured"}, "°C": [100, 150, 200, 250, 300, 350, 400], "W in a cycle": [0, 0, 0, 0, 0, 0, 0], "W from the precursor alone, with no sink for its carbon": [0, 0, 0, 0, 0, 0, 0], "W from the precursor alone, if its residues can form solids, and its carbon graphite, with no barrier": [0, 0, 0, 0, 0, 0, 0.022], "C left in broken ligands by its first dose": [9.0, 12, 11, 10, 9.8, 9.5, 8.8], "at_400_°C_where_the_cycles_give_no_growth": {"left_on_each_nm2": {"C2*": 7.0, "N*": 6.8, "C*": 0.082}}}, "RPBE": {"outcomes": {"50 °C": "no growth of W", "75 to 150 °C": "no growth of W, with solid WC favoured", "175 to 400 °C": "no growth of W", "425 to 650 °C": "no growth of W, with solid WC favoured"}, "°C": [100, 150, 200, 250, 300, 350, 400], "W in a cycle": [0, 0, 0, 0, 0, 0, 0], "W from the precursor alone, with no sink for its carbon": [0, 0, 0, 0, 0, 0, 0], "W from the precursor alone, if its residues can form solids, and its carbon graphite, with no barrier": [0, 0, 0, 0, 0, 0, 0], "C left in broken ligands by its first dose": [1.1, 0.96, 1.1, 2.8, 2.0, 1.3, 0.81], "at_400_°C_where_the_cycles_give_no_growth": {"left_on_each_nm2": {"C2*": 3.5, "N*": 1.9, "C*": 0.062}, "most_limiting_step": "The face is still slowly filling with C and N, of which the doses remove less than they bring."}}, "rev-vdW-DF2, if every adsorbate crowds every other": {"50 to 125 °C": "no growth of W, with solid WC favoured", "150 to 250 °C": "no growth of W, with solid C favoured", "275 to 650 °C": "no growth of W, with solid WC favoured"}}, "one_simulated_cycle": {"about": "Cycle 100 of rev-vdW-DF2's simulation at 400 °C, on each nm². Only the largest amounts are given.", "doses": [{"dose": "W((CH3)3CN)2(N(CH3)2)2", "gases_given_off_less_taken_up": {}, "left_after_its_purge": {"C2*": 7.0, "N*": 5.9}}, {"dose": "(CH3)3CNH2", "gases_given_off_less_taken_up": {}, "left_after_its_purge": {"C2*": 7.0, "N*": 5.9}}]}, "simulated_window_up_to_400_°C": {"rev-vdW-DF2": "none", "r²SCAN+rVV10": "none", "optB88-vdW": "none", "RPBE": "none", "agreement": "No functional has one.", "rev-vdW-DF2, if every adsorbate crowds every other": "none"}}